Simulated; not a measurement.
{"formula": "Li2ZrO3", "space_group": "C2/c", "property": "relaxed structure and ground state", "method": {"name": "r²SCAN+D3", "program": "dft", "in_general": "The crystal is relaxed with density functional theory in a plane-wave PAW code, using r²SCAN+D3, with spin. That is r²SCAN, a meta-GGA functional, with the D3(BJ) correction for dispersion forces. DFT starts from a learned potential's guess (PET-MAD or PET-OMat) where that lies near the starting structure, and from the starting structure too where the guess goes far. A few collinear magnetic orders are tried wherever a moment survives, and the relaxation keeps the starting symmetry unless such an order lowers it. All this is at 0 K, for perfectly ordered crystals, without zero-point energy, spin–orbit coupling or a Hubbard U. D3 adds an attraction between pairs of atoms, whose strength goes by their elements and their numbers of neighbours. It is used with Becke–Johnson damping and without its three-body term. D4 has one, but its pair terms differ too, since they depend on charges and have other fitted numbers. In the binding between layers, chains or molecules, that difference outweighed the triples in about half of 38 crystals that we compared. For some elements the pairs' strength can change abruptly with the number of neighbours, which put steps of up to 75 meV per atom in the energies of their measured crystals as we scaled the cells. Such steps turned up with Cr, Mn, Fe, Co, Ni, Ge, Mo, Tc, Ru, Pd, In, Sn, W, Re, Tl and Pb, though seldom with some of them."}, "structure": {"cell": {"a": 5.302, "b": 9.01, "c": 5.351, "beta": 111.36}, "sites": [["Li", "4e", 0, 0.2426, 0.25], ["Li", "4e", 0, 0.9249, 0.25], ["Zr", "4e", 0, 0.5918, 0.25], ["O", "4c", 0.25, 0.25, 0], ["O", "8f", 0.2331, 0.4238, 0.5095]], "relaxed_in": "r²SCAN+D3", "starting_structure": "a calculated one from the Materials Project", "before_relaxation": {"space_group": "C2/c", "cell": {"a": 5.349, "b": 9.029, "c": 5.385, "beta": 111.78}, "sites": [["Li", "4e", 0, 0.2403, 0.25], ["Li", "4e", 0, 0.9242, 0.25], ["Zr", "4e", 0, 0.5913, 0.25], ["O", "4c", 0.25, 0.25, 0], ["O", "8f", 0.2321, 0.4241, 0.5117]]}}, "values": {"volume_Å3_per_atom": 9.92, "density_g_per_cm3": 4.27, "formation_energy_eV_per_atom": -3.006, "band_gap_eV": 4.45, "least_direct_gap_eV": 4.49, "magnetic_order": "none"}, "notes_on_the_results": {"notes": ["Relaxed Li₂ZrO₃: space group C2/c, 12 atoms in the primitive cell, 9.92 Å³ per atom, 4.27 g/cm³", "Neighbours: Li1 has 6 O (2 at 2.14, 2 at 2.20 and 2 at 2.21 Å) [LiO₆ octahedron, angles 85 to 94°]. Li2 has 6 O (2 at 2.05, 2 at 2.18 and 2 at 2.32 Å) [LiO₆ octahedron, uneven bonds, angles 87 to 96°]. Zr has 6 O (2 at 2.07, 2 at 2.09 and 2 at 2.12 Å) [ZrO₆ octahedron, angles 83 to 94°]. O1 has 2 Zr at 2.07 Å and 4 Li (2 at 2.18 and 2 at 2.20 Å). O2 has 4 Li at 2.05 to 2.32 Å and 2 Zr at 2.09 and 2.12 Å. The shortest Li–Li distance is 2.86 Å, Li–Zr 2.98 Å and Zr–Zr 3.15 Å.", "Formation energy: −3.006 eV per atom, from bcc Li (space group Im-3m), ω-Zr (space group P6/mmm; r²SCAN+D3 puts this form 16 meV per atom lower than hcp Zr) and O₂ molecules.", "Magnetism: no moments survive from a start with parallel spins.", "Band gap (r²SCAN+D3): 4.45 eV, indirect, from Γ to the zone-boundary point k = (0, 1, 0). The least direct gap is 4.49 eV, at the zone-boundary point k = (0, 1, 0). Here k is in the reciprocal axes of the conventional cell."]}, "run_times": {"this_calculation": ["r²SCAN+D3 single point, 2 runs (12 atoms): 5 s (84 k-points, spin-polarised) and 7 s (288 k-points) on 4 vCPUs (AMD EPYC).", "r²SCAN+D3 relaxation (12 atoms, 84 k-points, 7 steps): 7 s on 4 vCPUs (AMD EPYC).", "r²SCAN+D3 single point with band energies (12 atoms, 84 k-points, bands at 150 k-points): 19 s on 16 vCPUs (Intel Xeon).", "r²SCAN+D3 single point with band energies (12 atoms, 84 k-points, bands at 10 k-points): 4 s on 4 vCPUs (AMD EPYC).", "s-dftd3, D3 dispersion energies at several volumes (12 atoms): 1 s on 4 vCPUs (AMD EPYC).", "Together these used 6.7 vCPU-minutes."]}}